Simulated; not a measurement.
{"formula": "LaNpSn6", "space_group": "P4/mmm", "property": "Mössbauer parameters", "of": {"nucleus": "119Sn"}, "method": {"name": "r²SCAN", "program": "dft", "known_error": "In our tests its isomer shifts missed 27 measured ones by 0.12 mm/s on average, and its splittings were typically a quarter off, and too large for tin(II)."}, "notes": ["The parameters are for atoms at rest. Velocities are for the γ ray of 23.87 keV. The splitting has the sign of eQVzz, for the excited level's tabulated quadrupole moment Q of −132 mb (Stone, IAEA, INDC(NDS)-0833, 2021). A site's number counts its element's sites in the structure's order.", "The hyperfine field rests on the calculated magnetic order, leaves out its orbital and dipolar parts, and isn't given as a value. At Sb in Pd₂MnSb it was 15% too large (Phys. Rev. C 13, OSTI 7362589).", "The isomer shift is against CaSnO₃ or SnO₂, from the density at the nucleus by a straight line that is fitted to the measured shifts of 27 sites. How well it ranks similar crystals hasn't been tested.", "Spin–orbit coupling is left out, which can move the gradients at and beside Np and Sn. In our tests it moved some heavy elements' by next to nothing, and Bi's in Bi₂Se₃ by over half.", "The gradients are those of the magnetic state, whose order, uneven filling of the orbitals or slight distortion can give a site a gradient or an asymmetry that the structure's symmetry forbids.", "A range runs over a site's atoms, which the magnetic state makes differ.", "The remaining notes are on the crystal's structure and ground state.", "A partly filled 5f shell has several states in r²SCAN, and a calculation can end in one that is up to 0.1 eV per atom above the lowest, with another gap and another ranking of the magnetic orders. In our tests, r²SCAN's volumes for metals with moments on uranium, plutonium or americium ran from 6% too small to 15% too large.", "The ground state's moments on neptunium are the spins alone, without the orbital moments that spin–orbit coupling brings. The real moments on neptunium, and their order, may be quite different, and in many such metals they vanish.", "DFT can miss strong correlation in the 5f bands of neptunium, so the real states at the Fermi level may be quite different.", "r²SCAN can give a metal moments that are too large, or that the real one lacks, and can choose the wrong order."], "values": {"sites": {"Sn1": {"isomer_shift_mm_per_s": 2.48, "quadrupole_splitting_mm_per_s": -1.5, "Vzz_1e21_V_per_m2": 18.2, "asymmetry": 0.01, "Vzz_axis": "along c", "contact_hyperfine_field_T": null}, "Sn2": {"isomer_shift_mm_per_s": 2.38, "quadrupole_splitting_mm_per_s": -1.28, "Vzz_1e21_V_per_m2": 15.5, "asymmetry": 0.07, "Vzz_axis": "along c", "contact_hyperfine_field_T": null}, "Sn3": {"isomer_shift_mm_per_s": 2.44, "quadrupole_splitting_mm_per_s": -1.48, "Vzz_1e21_V_per_m2": 17.8, "asymmetry": {"from": 0.05, "to": 0.1}, "Vzz_axis": "at right angles to c", "contact_hyperfine_field_T": null}}, "mean_isomer_shift_mm_per_s": 2.44}, "structure": {"cell": {"a": 4.761, "c": 9.443}, "sites": [["La", "1a", 0, 0, 0], ["Np", "1b", 0, 0, 0.5], ["Sn", "1c", 0.5, 0.5, 0], ["Sn", "1d", 0.5, 0.5, 0.5], ["Sn", "4i", 0, 0.5, 0.2561]], "relaxed_in": "r²SCAN", "starting_structure": "a calculated one from the Open Quantum Materials Database"}, "ground_state": {"method": "r²SCAN", "program": "dft", "energy_above_hull_meV_per_atom": 0, "magnetic_order": "antiferromagnetic"}, "notes_on_the_results": {"notes": ["At Sn1 the calculation gives a contact hyperfine field of size 1.0 T.", "At Sn2 the calculation gives a contact hyperfine field of size 10.1 T.", "At Sn3 the calculation gives a contact hyperfine field of size 0.0 to 13.1 T.", "By Löwdin's projections, Sn1's valence shell holds 1.52 s and 2.51 p electrons, of which the p orbital along the axis of Vzz holds 0.71 electrons, and the two across it 0.90 each on average; Sn2's valence shell holds 1.46 s and 2.46 p electrons, of which the p orbital along the axis of Vzz holds 0.72 electrons, and the two across it 0.87 each on average; Sn3's valence shell holds 1.49 s and 2.48 p electrons, of which the p orbital along the axis of Vzz holds 0.71 electrons, and the two across it 0.89 each on average. These counts move charge from anions to cations, so they compare only between sites with like neighbours, and to about 0.03 electron. In our tests an imbalance of under 0.2 electron followed the gradient poorly. In a few test crystals an s electron was worth about +3.6 mm/s of shift, and a p electron −0.4."]}, "run_times": {"this_property": ["r²SCAN single point with electric field gradients, 2 runs (32 atoms, spin-polarised): 60 s (72 k-points) and 71 s (120 k-points) on 16 vCPUs (AMD EPYC).", "r²SCAN single point (32 atoms, 108 k-points, spin-polarised): 81 s on 16 vCPUs (AMD EPYC).", "Together these used 57 vCPU-minutes."]}}